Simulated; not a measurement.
{"formula": "Fe3Cu", "space_group": "Cmmm", "property": "relaxed structure and formation energy", "method": {"name": "r²SCAN", "program": "dft", "known_error": "On magnetic metals in our tests, it missed measured formation enthalpies by 0.08 eV per atom and volumes by 2% on average. Its competing phases and elements may have used any of our builds. Put on one zero, their energies agreed within 0.13 meV per atom in nine of ten, but about one magnetic run in fifty ended in another state."}, "notes": ["A learned potential took the relaxation's first steps, and DFT finished it. No distortion of lower symmetry was looked for, except any that an order of spins or orbitals brings, so the crystal may be unstable against one.", "The hull is built from a list of measured and predicted phases of these elements, in the same method. Most of those were relaxed by a learned potential and then loosely by DFT, which in a few left the potential's cell as it was.", "In our tests the cohesive energies of 22 transition metals missed by 0.4 eV per atom on average, and a compound carries its elements' errors in proportion.", "The states at the Fermi level are averaged over about 0.1 eV.", "A label such as Fe1 counts that element's sites, in the structure's order.", "The formation energy is relative to ferromagnetic bcc Fe and fcc Cu.", "The relaxed crystal is itself among the listed phases, one from the Materials Project.", "r²SCAN puts the magnetic metals Cr, Fe and Co too low in energy beside many of their compounds, so one that has been made can seem unstable, most of all where that element is among its competing phases. In our tests, the formation energies of CoSb, Co₂P, Zr₂Co, HfCo₂, FeGe, FeSi and Cr₃Si lay about 0.1 to 0.2 eV per atom above measured ones, but those of Pt's alloys with Cr or Fe (CrPt₃, FePt, FePt₃ and Fe₃Pt) lay about as far below.", "r²SCAN can give a metal moments that are too large, or that the real one lacks, and can choose the wrong order."], "structure": {"cell": {"a": 2.896, "b": 3.981, "c": 8.133}, "sites": [["Fe", "2a", 0, 0, 0], ["Fe", "4l", 0, 0.5, 0.2478], ["Cu", "2d", 0, 0, 0.5]], "relaxed_in": "r²SCAN", "before_relaxation": {"source": "a calculated one from the Alexandria database", "space_group": "Cmmm", "cell": {"a": 2.865, "b": 4.01, "c": 8.192}, "sites": [["Fe", "2a", 0, 0, 0], ["Fe", "4l", 0, 0.5, 0.2469], ["Cu", "2d", 0, 0, 0.5]]}}, "values": {"formation_energy_eV_per_atom": 0.05, "energy_above_hull_meV_per_atom": 50, "cohesive_energy_eV_per_atom": 4.42, "band_gap_eV": 0.0, "states_at_fermi_level_per_eV_per_atom": 0.45, "unenhanced_sommerfeld_coefficient_mJ_per_K2_per_mol_of_atoms": 1.07, "density_g_per_cm3": 8.18, "volume_Å3_per_atom": 11.72, "magnetic_order": "ferromagnetic", "kind_of_order_is_decided_in_this_method": true, "net_moment_μB_per_formula_unit": 8.09, "dimensions_of_bonding": 3, "is_polar": false, "nearest_neighbours_Å": {"Cu–Cu": 2.46, "Fe–Fe": 2.46}, "neighbours": {"Fe1": "14 Fe (8 at 2.46 to 2.48 and 6 at 2.83 to 2.90 Å)", "Fe2": "10 Fe (6 at 2.46 to 2.48 and 4 at 2.83 to 2.90 Å) and 4 Cu (2 at 2.51 and 2 at 2.86 Å)", "Cu": "6 Cu (4 at 2.46 and 2 at 2.90 Å) and 8 Fe (4 at 2.51 and 4 at 2.86 Å)"}, "lowest_mixture_of_other_formulas": [{"formula": "Fe", "share_of_atoms": 0.75}, {"formula": "Cu", "share_of_atoms": 0.25}], "energy_above_that_mixture_meV_per_atom": 50}, "notes_on_the_results": {"notes": ["Learned potentials relaxed some other structures of this formula and put them higher, and DFT didn't calculate them, so one may still be lower. The nearest are in space groups I4/mmm and Fm-3m, and are estimated to lie about 55 and 95 meV per atom higher."]}, "run_times": {"relaxation_and_ground_state": ["The learned potential PET-OMat, first guess at the structure, which DFT may not use (4 atoms): 10 s on 4 vCPUs (AMD EPYC).", "r²SCAN single point, 10 runs: from 8 s (4 atoms, 1,024 k-points, light settings) to 31 s (8 atoms, 512 k-points, spin-polarised, light settings) on 4 vCPUs, summing to 3.0 min.", "r²SCAN single point, 7 runs (spin-polarised): from 9 s (8 atoms, 512 k-points, light settings) to 28 s (8 atoms, 2,116 k-points) on 16 vCPUs (AMD EPYC), summing to 1.8 min.", "r²SCAN relaxation, 5 runs (spin-polarised): from 11 s (8 atoms, 420 k-points, 2 steps) to 69 s (8 atoms, 2,116 k-points, 7 steps) on 16 vCPUs, summing to 2.9 min.", "r²SCAN single point (8 atoms, 512 k-points, spin-polarised, light settings): 53 s on 4 vCPUs (Intel Xeon).", "r²SCAN single point with band energies (4 atoms, 4,232 k-points, bands at 742 k-points, spin-polarised): 28 s on 16 vCPUs (Intel Xeon).", "Together these used 98 vCPU-minutes."]}}